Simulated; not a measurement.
{"formula": "VCr3Rh12", "space_group": "P4/mmm", "property": "relaxed structure and formation energy", "method": {"name": "r²SCAN", "program": "dft", "known_error": "On magnetic metals in our tests, it missed measured formation enthalpies by 0.08 eV per atom and volumes by 2% on average. Its competing phases and elements may have used any of our builds. Put on one zero, their energies agreed within 0.13 meV per atom in nine of ten, but about one magnetic run in fifty ended in another state."}, "notes": ["A learned potential took the relaxation's first steps, and DFT finished it. No distortion of lower symmetry was looked for, except any that an order of spins or orbitals brings, so the crystal may be unstable against one.", "The hull is built from a list of measured and predicted phases of these elements, in the same method. Most of those were relaxed by a learned potential and then loosely by DFT, which in a few left the potential's cell as it was.", "In our tests the cohesive energies of 22 transition metals missed by 0.4 eV per atom on average, and a compound carries its elements' errors in proportion.", "The states at the Fermi level are averaged over about 0.1 eV.", "A label such as Cr1 counts that element's sites, in the structure's order.", "The formation energy is relative to bcc V, antiferromagnetic bcc Cr and fcc Rh.", "Our list of phases has no other structure of this formula, so none was compared.", "r²SCAN puts the magnetic metals Cr, Fe and Co too low in energy beside many of their compounds, so one that has been made can seem unstable, most of all where that element is among its competing phases. In our tests, the formation energies of CoSb, Co₂P, Zr₂Co, HfCo₂, FeGe, FeSi and Cr₃Si lay about 0.1 to 0.2 eV per atom above measured ones, but those of Pt's alloys with Cr or Fe (CrPt₃, FePt, FePt₃ and Fe₃Pt) lay about as far below.", "r²SCAN can give a metal moments that are too large, or that the real one lacks, and can choose the wrong order."], "values": {"formation_energy_eV_per_atom": -0.214, "energy_above_hull_meV_per_atom": 8, "cohesive_energy_eV_per_atom": 5.24, "band_gap_eV": 0.0, "states_at_fermi_level_per_eV_per_atom": 0.97, "unenhanced_sommerfeld_coefficient_mJ_per_K2_per_mol_of_atoms": 2.29, "density_g_per_cm3": 11.03, "volume_Å3_per_atom": 13.56, "magnetic_order": "antiferromagnetic", "kind_of_order_is_decided_in_this_method": true, "net_moment_μB_per_formula_unit": 0.0, "dimensions_of_bonding": 3, "is_polar": false, "nearest_neighbours_Å": {"Rh–Rh": 2.65, "V–Rh": 2.65, "Cr–Rh": 2.66}, "neighbours": {"V": "12 Rh (8 at 2.65 and 4 at 2.68 Å) [cuboctahedron]", "Cr1 and Cr2": "12 Rh at 2.66 to 2.71 Å [cuboctahedron]", "Rh1": "8 Rh at 2.65 Å and 4 V at 2.68 Å [cuboctahedron]", "Rh2, Rh3 and Rh5": "4 Cr at 2.66 to 2.68 Å and 8 Rh at 2.68 to 2.69 Å [cuboctahedron]", "Rh4": "2 V at 2.65 Å, 8 Rh (2 at 2.65, 4 at 2.68 and 2 at 2.69 Å) and 2 Cr at 2.71 Å [cuboctahedron]"}, "shortest_distances_of_other_pairs_Å": {"Cr–Cr": 3.77, "V–V": 3.79, "V–Cr": 3.8}, "lowest_mixture_of_other_formulas": [{"formula": "CrRh3", "space_group": "Pm-3m", "share_of_atoms": 0.75, "formation_energy_eV_per_atom": -0.155, "structure_is_from": "the Materials Project"}, {"formula": "VRh3", "space_group": "P6_3/mmc", "share_of_atoms": 0.25, "formation_energy_eV_per_atom": -0.424, "structure_is_from": "the Materials Project"}], "energy_above_that_mixture_meV_per_atom": 8}, "structure": {"cell": {"a": 3.786, "c": 15.14}, "sites": [["V", "1a", 0, 0, 0], ["Cr", "1b", 0, 0, 0.5], ["Cr", "2g", 0, 0, 0.2511], ["Rh", "1c", 0.5, 0.5, 0], ["Rh", "1d", 0.5, 0.5, 0.5], ["Rh", "2h", 0.5, 0.5, 0.2492], ["Rh", "4i", 0, 0.5, 0.1227], ["Rh", "4i", 0, 0.5, 0.3744]], "relaxed_in": "r²SCAN", "before_relaxation": {"source": "a calculated one from the Alexandria database", "space_group": "P4/mmm", "cell": {"a": 3.807, "c": 15.187}, "sites": [["V", "1a", 0, 0, 0], ["Cr", "1b", 0, 0, 0.5], ["Cr", "2g", 0, 0, 0.2519], ["Rh", "1c", 0.5, 0.5, 0], ["Rh", "1d", 0.5, 0.5, 0.5], ["Rh", "2h", 0.5, 0.5, 0.2498], ["Rh", "4i", 0, 0.5, 0.1247], ["Rh", "4i", 0, 0.5, 0.3746]]}}, "notes_on_the_results": {"notes": ["The VRh₃ in the mixture lies 9 meV per atom below a measured form, which is in space group Pm-3m (COD 1523066)."]}, "run_times": {"relaxation_and_ground_state": ["The learned potential PET-OMat, first guess at the structure, which DFT may not use (16 atoms): 7 s on 4 vCPUs (Intel Xeon).", "r²SCAN single point (16 atoms, 50 k-points, spin-polarised): 90 s on 4 vCPUs (Intel Xeon).", "r²SCAN single point (16 atoms, 256 k-points, spin-polarised, light settings): 36 s on 16 vCPUs (Intel Xeon).", "r²SCAN relaxation, 2 runs (spin-polarised): 13 s (16 atoms, 196 k-points, 6 steps) and 45 s (32 atoms, 100 k-points, 5 steps) on 16 vCPUs.", "r²SCAN single point (16 atoms, 256 k-points, light settings): 28 s on 4 vCPUs (Intel Xeon).", "r²SCAN single point, 15 runs (spin-polarised): from 7 s (16 atoms, 256 k-points, light settings) to 61 s (32 atoms, 128 k-points, light settings) on 16 vCPUs, summing to 8.8 min.", "r²SCAN single point with band energies (32 atoms, 486 k-points, bands at 69 k-points, spin-polarised): 2.0 min on 16 vCPUs (Intel Xeon).", "Together these used 3.5 vCPU-hours."]}}